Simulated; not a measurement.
{"material": "amorphous Fe₅₃P₂₀Cr₁₈Zr₉", "nominal_atomic_percent": {"Cr": 18.0, "Fe": 53.0, "P": 20.0, "Zr": 9.0}, "how_its_cells_were_made": "The learned potential PET-OMat-S 1.0 cooled 4 melts of about 100 atoms (starting temperature 1600 to 1800 K) at 18 to 20 K/ps, with its pressure corrected to DFT's, to 45% of their starting temperature, and then to 300 K in a few ps. VASP, in r²SCAN at one k-point, with collinear spin from a ferromagnetic start, then relaxed each glass's atoms and volume at 0 K. So fast a quench leaves more disorder than a real glass has, and the composition may really crystallise or unmix.", "cell": "Number 3 of 3. One cell's values scatter about the glass's.", "atoms_in_the_cell": {"Cr": 18, "Fe": 53, "P": 20, "Zr": 9}, "structure": {"method": "A learned potential's quench, relaxed in r²SCAN by VASP.", "cubic_cell_side_angstrom": 10.975, "positions_angstrom": {"Cr": [[5.33, 7.73, 6.32], [1.2, 3.66, 6.5], [10.29, 2.36, 7.87], [7.93, 7.53, 10.29], [9.21, 10.91, 8.28], [8.43, 0.55, 1.49], [9.6, 5.47, 0.1], [4.15, 9.92, 2.45], [2.42, 2.5, 1.91], [1.16, 10.39, 0.39], [4.29, 4.83, 9.75], [0.66, 1.22, 5.66], [8.08, 2.23, 7.24], [5.39, 10.36, 4.99], [10.75, 7.63, 9.97], [3.57, 8.47, 4.35], [6.08, 3.64, 8.27], [0.45, 2.91, 3.54]], "Fe": [[7.61, 3.97, 3.4], [4.44, 1.26, 2.89], [8.94, 6.81, 6.31], [4.12, 10.05, 7.11], [0.14, 0.8, 9.86], [8.59, 3.43, 0.92], [4.53, 2.82, 0.73], [3.37, 0.78, 0.5], [8.82, 8.5, 8.11], [9.68, 9.87, 10.67], [7.05, 5.11, 10.37], [3.78, 3.59, 7.31], [10.05, 9.49, 6.1], [1.7, 8.94, 2.53], [7.17, 6.08, 7.94], [5.77, 0.38, 0.46], [5.77, 8.79, 0.51], [10.06, 0.64, 3.77], [7.87, 9.19, 1.64], [7.41, 10.05, 10.02], [1.67, 9.85, 6.62], [8.52, 3.87, 9.09], [8.21, 10.13, 4.14], [10.8, 1.53, 1.22], [4.5, 1.83, 9.32], [2.9, 0.04, 4.69], [0.59, 4.0, 0.96], [3.06, 1.35, 6.99], [0.32, 9.54, 8.62], [6.6, 2.7, 10.57], [6.41, 8.52, 3.6], [0.47, 6.63, 1.65], [1.59, 0.49, 2.77], [9.64, 3.1, 5.15], [6.92, 10.27, 7.21], [3.46, 9.5, 0.22], [6.22, 8.38, 8.56], [1.88, 4.8, 2.94], [0.09, 4.8, 8.99], [6.86, 1.11, 8.91], [2.64, 10.86, 9.16], [9.66, 4.66, 6.93], [0.16, 5.39, 4.76], [6.61, 2.1, 2.08], [1.65, 5.82, 10.54], [10.35, 9.95, 2.13], [7.36, 4.2, 5.96], [5.48, 1.38, 7.09], [2.58, 2.57, 4.48], [6.94, 6.39, 4.94], [5.03, 10.35, 9.37], [8.81, 1.43, 10.22], [10.0, 4.72, 2.62]], "P": [[5.58, 6.84, 10.36], [7.66, 8.56, 5.75], [6.42, 10.77, 2.74], [1.57, 6.98, 3.7], [2.98, 4.5, 0.86], [9.3, 6.22, 8.68], [9.51, 7.75, 1.13], [0.65, 9.95, 4.36], [2.27, 5.15, 8.29], [9.1, 2.43, 2.86], [2.95, 8.01, 6.59], [1.04, 0.75, 7.87], [5.41, 5.27, 6.61], [1.71, 8.06, 0.24], [10.43, 3.02, 10.27], [9.25, 0.7, 5.93], [5.04, 6.68, 3.75], [4.55, 1.82, 5.14], [6.32, 4.17, 1.35], [8.9, 5.4, 4.53]], "Zr": [[7.14, 1.63, 4.65], [3.02, 5.66, 5.44], [3.42, 7.79, 9.13], [7.29, 6.39, 2.03], [2.05, 2.85, 9.64], [0.56, 6.98, 7.15], [9.87, 7.82, 3.83], [3.68, 6.94, 1.59], [4.97, 4.05, 3.62]]}}, "density": {"method": "The volume that VASP's r²SCAN gave after the learned potential's quench.", "known_error": "Against 31 measured amorphous metals it was 3% high on average, and its root-mean-square error in a change was 9%.", "g_per_cm3": 6.7}}